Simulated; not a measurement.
{"formula": "AuCr2HS4", "space_group": "P-6m2", "property": "effective masses", "method": {"name": "r²SCAN without spin–orbit coupling or phonons, as the bare bands' conductivity masses, averaged over each edge's carriers at 300 K", "program": "The DFT code and BoltzTraP2 26.3.1", "known_error": "We have no test on magnets, whose masses depend strongly on the functional."}, "notes": ["A carrier's mass is the harmonic mean over directions.", "The distance to the next band is the least at one k-point, among the states within 0.1 eV of the edge.", "Spin–orbit coupling on its heavy atoms can change the masses markedly.", "Spin–orbit coupling splits a degenerate valence top, and can make the holes' density-of-states mass lighter.", "The moments are held in their order, which a real crystal may have lost at 300 K. Another order, even of nearly the same energy, can halve or double a heavy mass.", "Coordinates of k are in the reciprocal axes of the conventional cell.", "The remaining notes are on the crystal's structure and ground state.", "With spin–orbit coupling a gap in r²SCAN is usually too narrow, so it needn't be nearer the real one than the gap without.", "r²SCAN can choose the wrong magnetic order, or give one to a crystal that really has none."], "caution": "The crystal's structure or ground state is in some doubt; see the notes after the results.", "values": {"electron_mass_mₑ": 0.86, "electron_masses_by_direction_mₑ": {"in the ab plane": 0.99, "along c": 0.68}, "electron_density_of_states_mass_mₑ": 2.9, "effective_density_of_conduction_states_at_300_K_per_cm3": 1.2e+20, "conduction_bottom_at": "near k = (0.36, 0, 0.08)", "distance_to_the_next_conduction_band_of_its_spin_eV": 0.39, "hole_mass_mₑ": 1.4, "hole_masses_by_direction_mₑ": {"in the ab plane": 1.4, "along c": 1.3}, "hole_density_of_states_mass_mₑ": 1.8, "effective_density_of_valence_states_at_300_K_per_cm3": 6.3e+19, "valence_top_at": "Γ", "distance_to_the_next_valence_band_of_its_spin_eV": 0.0}, "structure": {"cell": {"a": 3.551, "c": 12.873}, "sites": [["Au", "1a", 0, 0, 0], ["Cr", "2h", "1/3", "2/3", 0.2759], ["H", "1f", "2/3", "1/3", 0.5], ["S", "2g", 0, 0, 0.1785], ["S", "2i", "2/3", "1/3", 0.3735]], "relaxed_in": "r²SCAN", "starting_structure": "a calculated one from the Open Quantum Materials Database"}, "ground_state": {"method": "r²SCAN", "program": "dft", "energy_above_hull_meV_per_atom": 26, "magnetic_order": "antiferromagnetic"}, "notes_on_the_results": {"notes": ["Two bands of one spin meet at the valence top, to within 5 meV.", "The remaining notes are on the crystal's structure and ground state.", "Without a U, the gap in r²SCAN of a compound with moments on an open d shell can be several times too narrow."]}, "run_times": {"this_property": ["r²SCAN single point with band energies, 5 runs (8 atoms, 363 k-points, spin-polarised): from 13 s (bands at 69 k-points) to 27 s (bands at 320 k-points) on 16 vCPUs (Intel Xeon), summing to 1.7 min.", "r²SCAN single point with band energies (8 atoms, 363 k-points, bands at 1 k-point, spin-polarised): 18 s on 4 vCPUs (Intel Xeon).", "BoltzTraP2, band interpolation and Boltzmann transport (8 atoms, 12 bands, 523 irreducible k-points): 14 s on 4 vCPUs (Intel Xeon).", "Together these used 29 vCPU-minutes."]}}